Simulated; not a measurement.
{"formula": "Ca3PuHf2N6", "space_group": "C2/m", "property": "relaxed structure and formation energy", "method": {"name": "r²SCAN", "program": "dft", "known_error": "On compounds of Pa to Cm in our tests, with or without rVV10, it missed over 50 measured formation enthalpies by 0.07 to 0.08 eV per atom and 147 volumes by 2.2% on average."}, "notes": ["A learned potential took the relaxation's first steps, and DFT finished it. No distortion of lower symmetry was looked for, except any that an order of spins or orbitals brings, so the crystal may be unstable against one.", "The values with spin–orbit coupling rest on a further run, with no atom moved and the spins started along c. All the others leave it out. With Pa to Cm we haven't tested the coupling's effect on the formation energy against measurement, and it can differ much between functionals and between programs.", "The hull is built from a list of measured and predicted phases of these elements, in the same method. Most of those were relaxed by a learned potential and then loosely by DFT, which in a few left the potential's cell as it was.", "In our tests the cohesive energies of 22 transition metals missed by 0.4 eV per atom on average, and a compound carries its elements' errors in proportion.", "In our tests the cohesive energies of Th to Cm missed by up to 1 eV per atom.", "The density takes Pu's mass number as 244.", "A label such as Ca1 counts that element's sites, in the structure's order.", "Our list of phases has no other structure of this formula, so none was compared.", "A partly filled 5f shell has several states in r²SCAN, and a calculation can end in one that is up to 0.1 eV per atom above the lowest, with another gap and another ranking of the magnetic orders.", "The moments on plutonium are the spins alone, without the orbital moment, which opposes the spin and is usually as large or larger. The real moments on plutonium, and their order, may be quite different, or they may vanish.", "Plutonium has no stable isotope, so this crystal is radioactive.", "Its two gaps alone don't show whether spin–orbit coupling has inverted the bands.", "With spin–orbit coupling a gap in r²SCAN is usually too narrow, unless the bands are inverted, so it needn't be nearer the real one than the gap without.", "r²SCAN can choose the wrong magnetic order, or give one to a crystal that really has none."], "caution": "Some of these results are doubtful; see the notes after them.", "values": {"formation_energy_eV_per_atom": -1.681, "energy_above_hull_meV_per_atom": 13, "cohesive_energy_eV_per_atom": 5.93, "band_gap_eV": 0.33, "gap_is_direct": false, "least_direct_gap_eV": 0.36, "density_g_per_cm3": 8.15, "volume_Å3_per_atom": 13.67, "magnetic_order": "ferromagnetic", "kind_of_order_is_decided_in_this_method": false, "net_moment_μB_per_formula_unit": 4.0, "formation_energy_with_spin_orbit_eV_per_atom": -1.695, "band_gap_with_spin_orbit_eV": 0.22, "dimensions_of_bonding": 3, "is_polar": false, "nearest_neighbours_Å": {"Hf–N": 2.22, "Pu–N": 2.33, "Ca–N": 2.41}, "neighbours": {"Ca1": "6 N (4 at 2.47 and 2 at 2.54 Å) [CaN₆ octahedron, angles 82 to 98°]", "Ca2": "6 N at 2.41 to 2.62 Å [CaN₆ octahedron, angles 81 to 97°]", "Pu": "6 N (4 at 2.33 and 2 at 2.36 Å), 2 Pu at 3.35 Å, 4 Hf at 3.40 Å and 6 Ca (2 at 3.42 and 4 at 3.45 Å) [PuN₆ octahedron, angles 83 to 97°]", "Hf": "6 N at 2.22 to 2.27 Å, 4 Hf (2 at 3.28 and 2 at 3.35 Å), 6 Ca at 3.35 to 3.47 Å and 2 Pu at 3.40 Å [HfN₆ octahedron, angles 85 to 96°]", "N1": "2 Hf at 2.26 Å, 1 Pu at 2.36 Å and 3 Ca (1 at 2.41 and 2 at 2.57 Å)", "N2": "3 Hf (1 at 2.22 and 2 at 2.27 Å) and 3 Ca (2 at 2.49 and 1 at 2.54 Å)", "N3": "1 Hf at 2.25 Å, 2 Pu at 2.33 Å and 3 Ca (2 at 2.47 and 1 at 2.62 Å)"}, "shortest_distances_of_other_pairs_Å": {"Ca–Ca": 3.32}, "lowest_mixture_of_other_formulas": [{"formula": "CaHfN2", "space_group": "R-3m", "share_of_atoms": 0.667, "formation_energy_eV_per_atom": -1.818, "structure_is_from": "the Materials Project"}, {"formula": "CaPuN2", "space_group": "R-3m", "share_of_atoms": 0.333, "formation_energy_eV_per_atom": -1.448, "structure_is_from": "Alexandria"}], "energy_above_that_mixture_meV_per_atom": 13}, "structure": {"cell": {"a": 14.832, "b": 3.345, "c": 6.832, "beta": 104.49}, "sites": [["Ca", "2a", 0, 0, 0], ["Ca", "4i", 0.3304, 0, 0.6684], ["Pu", "2c", 0, 0, 0.5], ["Hf", "4i", 0.3306, 0, 0.1613], ["N", "4i", 0.1636, 0, 0.614], ["N", "4i", 0.176, 0, 0.066], ["N", "4i", 0.4872, 0, 0.2581]], "relaxed_in": "r²SCAN", "before_relaxation": {"source": "a calculated one from the Alexandria database", "space_group": "C2/m", "cell": {"a": 14.83, "b": 3.354, "c": 6.842, "beta": 104.72}, "sites": [["Ca", "2a", 0, 0, 0], ["Ca", "4i", 0.3311, 0, 0.6676], ["Pu", "2c", 0, 0, 0.5], ["Hf", "4i", 0.3303, 0, 0.1606], ["N", "4i", 0.1615, 0, 0.6122], ["N", "4i", 0.1759, 0, 0.0662], ["N", "4i", 0.488, 0, 0.2629]]}}, "notes_on_the_results": {"notes": ["Through its 6 N, Ca1 shares edges with 6 Ca, 2 Pu and 4 Hf, and corners with 4 Pu and 2 Hf. Through its 6 N, Ca2 shares edges with 6 Ca, 2 Pu and 4 Hf, and corners with 1 Pu and 5 Hf. Through its 6 N, Pu shares edges with 6 Ca, 2 Pu and 4 Hf, and corners with 6 Ca. Through its 6 N, Hf shares edges with 6 Ca, 2 Pu and 4 Hf, and corners with 6 Ca.", "The formation energy is relative to fcc Ca, distorted δ-Pu (not its usual form, antiferromagnetic in r²SCAN, unlike the real metal), hcp Hf and N₂ molecules.", "The magnetic order is undecided, since the lowest states are too close to rank with confidence.", "The gap depends on the order: in r²SCAN and on the same k-points, another state, with opposed spins and no net moment, has a gap that is 0.16 eV wider.", "The band gap is indirect, from the zone-boundary point k = (0.5, 0.5, 0) to the zone-boundary point k = (1, 0, 0). Both edges of the gap belong to the majority spin. The least direct gap within one spin lies at the zone-boundary point k = (0.5, 0.5, 0). r²SCAN puts the filled 5f levels of plutonium too high and the empty ones too low, so the real gap may be much wider than r²SCAN's. Here k is in the reciprocal axes of the conventional cell."]}, "run_times": {"relaxation_and_ground_state": ["The learned potential PET-OMat, first guess at the structure, which DFT may not use (12 atoms): 10 s on 4 vCPUs (Intel Xeon).", "r²SCAN single point, 4 runs (12 atoms, spin-polarised): from 67 s (60 k-points) to 1.7 min (120 k-points, light settings) on 4 vCPUs (Intel Xeon), summing to 5.3 min.", "r²SCAN single point, 12 runs (spin-polarised): from 15 s (12 atoms, 240 k-points, light settings) to 3.8 min (48 atoms, 60 k-points, light settings) on 16 vCPUs, summing to 16 min.", "r²SCAN relaxation (12 atoms, 135 k-points, spin-polarised, 7 steps): 94 s on 16 vCPUs (Intel Xeon).", "r²SCAN single point with band energies, 3 runs (12 atoms, 288 k-points, spin-polarised): from 32 s (bands at 42 k-points) to 88 s (bands at 226 k-points) on 16 vCPUs, summing to 3.3 min.", "r²SCAN single point with band energies (12 atoms, 80 k-points, bands at 13 k-points, spin-polarised): 94 s on 4 vCPUs (Intel Xeon).", "r²SCAN+SOC single point with band energies, 2 runs (12 atoms, 80 k-points): 3.5 min (bands at 13 k-points) and 9.5 min (with a search for the band edges over many further k-points) on 16 vCPUs (Intel Xeon).", "Together these used 9.4 vCPU-hours."]}}